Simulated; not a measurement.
{"formula": "Tl3Ce3ZrSe8", "space_group": "R-3m", "property": "relaxed structure and formation energy", "method": {"name": "r²SCAN+rVV10", "program": "our DFT code"}, "notes": ["A learned potential took the relaxation's first steps, and DFT finished it. No distortion of lower symmetry was looked for, except any that an order of spins or orbitals brings, so the crystal may be unstable against one.", "The values with spin–orbit coupling rest on a further run, with no atom moved and the spins started along c. All the others leave it out. In our tests on six compounds, our DFT code and VASP differed by 0.01 eV per atom on average in the coupling's effect on the formation energy.", "The hull is built from a list of measured and predicted phases of these elements, in the same method. Most of those were relaxed by a learned potential and then loosely by DFT, which in a few left the potential's cell as it was.", "In our tests the cohesive energies of 22 transition metals missed by 0.4 eV per atom on average, and a compound carries its elements' errors in proportion.", "Without spin–orbit coupling, which lowers free atoms of Tl, Pb, Bi and Po, the cohesive energy is too high.", "A label such as Se1 counts that element's sites, in the structure's order.", "The formation energy is relative to hcp Tl, fcc Ce, ω-Zr (lower in r²SCAN+rVV10 than its usual form) and trigonal Se.", "Our list of phases has no other structure of this formula, so none was compared.", "r²SCAN leaves the 4f electron of trivalent Ce at the Fermi level, which can make an insulator a metal. A partly filled 4f shell has several states in r²SCAN, and a calculation can end in one that is up to 0.1 eV per atom above the lowest.", "Beside the open 4f shell of trivalent Ce, Eu or Yb, the gap in r²SCAN+rVV10 usually opens at the 4f levels, and was 4 to 8 times too narrow in our tests on five oxides.", "r²SCAN+rVV10 can choose the wrong magnetic order, or give one to a crystal that really has none.", "The moment on Ce is the spin alone, without the orbital moment, which opposes the spin and is usually larger."], "caution": "Some of these results are doubtful; see the notes after them.", "structure": {"cell": {"a": 8.456, "c": 23.006}, "sites": [["Tl", "9d", 0.5, 0, 0.5], ["Ce", "9e", 0.5, 0, 0], ["Zr", "3a", 0, 0, 0], ["Se", "6c", 0, 0, 0.2617], ["Se", "18h", 0.1538, 0.8462, 0.0675]], "relaxed_in": "r²SCAN+rVV10", "before_relaxation": {"source": "a calculated one from the Alexandria database", "space_group": "R-3m", "cell": {"a": 8.45, "c": 23.461}, "sites": [["Tl", "9d", 0.5, 0, 0.5], ["Ce", "9e", 0.5, 0, 0], ["Zr", "3a", 0, 0, 0], ["Se", "6c", 0, 0, 0.2628], ["Se", "18h", 0.1554, 0.8446, 0.0665]]}}, "values": {"formation_energy_eV_per_atom": -1.553, "energy_above_hull_meV_per_atom": 34, "cohesive_energy_eV_per_atom": 4.73, "band_gap_eV": 0.51, "gap_is_direct": true, "least_direct_gap_eV": 0.51, "density_g_per_cm3": 6.14, "volume_Å3_per_atom": 31.66, "magnetic_order": "ferromagnetic", "kind_of_order_is_decided_in_this_method": false, "net_moment_μB_per_formula_unit": 3.0, "formation_energy_with_spin_orbit_eV_per_atom": -1.521, "band_gap_with_spin_orbit_eV": 0.46, "dimensions_of_bonding": 3, "is_polar": false, "nearest_neighbours_Å": {"Zr–Se": 2.73, "Ce–Se": 2.95, "Tl–Se": 3.28}, "neighbours": {"Tl": "6 Se at 3.28 Å [TlSe₆ octahedron, angles 73 to 107°]", "Ce": "6 Se (2 at 2.95 and 4 at 2.98 Å) [CeSe₆ octahedron, angles 80 to 100°]", "Zr": "6 Se at 2.73 Å [ZrSe₆ octahedron]", "Se1": "3 Ce at 2.95 Å and 3 Tl at 3.28 Å", "Se2": "1 Zr at 2.73 Å, 2 Ce at 2.98 Å and 2 Tl at 3.28 Å"}, "lowest_mixture_of_other_formulas": [{"formula": "TlCeSe2", "space_group": "R-3m", "share_of_atoms": 0.533, "formation_energy_eV_per_atom": -1.577, "structure_is_by_analogy": true}, {"formula": "Ce2ZrSe5", "space_group": "Pnma", "share_of_atoms": 0.267, "formation_energy_eV_per_atom": -2.009, "structure_is_from": "the Materials Project"}, {"formula": "Tl2ZrSe3", "space_group": "P2_1/m", "share_of_atoms": 0.2, "formation_energy_eV_per_atom": -1.051, "structure_is_by_analogy": true}], "energy_above_that_mixture_meV_per_atom": 34}, "notes_on_the_results": {"notes": ["Another state ties with parallel spins, which are shown by convention.", "Through its 6 Se, Tl shares edges with 4 Tl, 4 Ce and 2 Zr, and corners with 6 Ce. Through its 6 Se, Ce shares edges with 4 Tl, 4 Ce and 2 Zr, and corners with 6 Tl. Through its 6 Se, Zr shares edges with 6 Tl and 6 Ce.", "The magnetic order is undecided, since the lowest states are too close to rank with confidence.", "The band gap is direct, at the zone-boundary point k = (0, 0, 1.5). Both edges of the gap belong to the majority spin. Here k is in the reciprocal axes of the conventional cell.", "Spin–orbit coupling changes the gap by at most a third, and on average narrows the direct gaps by under a third of the least one, so the bands are taken not to be inverted by it."], "on_the_method": {"known_error": "On compounds with a large volume per atom in our tests, it missed measured formation enthalpies by 0.06 eV per atom and volumes by 1.7% on average. Its competing phases and elements may have used any of our builds. Put on one zero, their energies agreed within 0.13 meV per atom in nine of ten, but about one magnetic run in fifty ended in another state."}}, "run_times": {"relaxation_and_ground_state": ["The learned potential PET-MAD, first guess at the structure, which DFT may not use (15 atoms): 14 s on 4 vCPUs (AMD EPYC).", "Our DFT code, r²SCAN+rVV10 single point, 2 runs (15 atoms, spin-polarised): 1.7 min (50 k-points, light settings) and 3.0 min (25 k-points) on 4 vCPUs (Intel Xeon).", "Our DFT code, r²SCAN+rVV10 single point, 5 runs (spin-polarised): from 28 s (15 atoms, 4×4×4 k-mesh, light settings) to 3.8 min (30 atoms, 32 k-points, light settings) on 16 vCPUs (Intel Xeon), summing to 9.8 min.", "Our DFT code, r²SCAN+rVV10 relaxation, 3 runs (spin-polarised): from 78 s (15 atoms, 108 k-points, 2 steps) to 38 min (30 atoms, 54 k-points, 2 steps) on 16 vCPUs (Intel Xeon), summing to 43 min.", "Our DFT code, r²SCAN+rVV10 single point (15 atoms, 50 k-points, light settings): 15 s on 4 vCPUs (Intel Xeon).", "Our DFT code, r²SCAN+rVV10 single point with band energies, 4 runs (15 atoms, spin-polarised): from 53 s (3×3×3 k-mesh, bands at 11 k-points) to 91 s (108 k-points, bands at 52 k-points) on 16 vCPUs (Intel Xeon), summing to 4.8 min.", "Our DFT code, r²SCAN+rVV10+SOC single point with band energies, 2 runs (15 atoms, 3×3×3 k-mesh): 5.1 min (bands at 11 k-points) and 9.6 min (with a search for the band edges over many further k-points) on 16 vCPUs (Intel Xeon).", "Together these used 20 vCPU-hours."]}}